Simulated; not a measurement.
{"formula": "MoSeI", "space_group": "F-43m", "property": "effective masses", "method": {"name": "r²SCAN without spin–orbit coupling or phonons, as the bare bands' conductivity masses, averaged over each edge's carriers at 300 K", "program": "The DFT code and BoltzTraP2 26.3.1", "known_error": "We have no test on bands as narrow as its holes', whose masses depend strongly on the functional, and whose real carriers often hop as small polarons, while in our tests the electrons' masses of 12 semiconductors were 8% off HSE06's."}, "notes": ["The distance to the next band is the least at one k-point, among the states within 0.1 eV of the edge.", "Spin–orbit coupling on its heavy atoms can change the masses markedly.", "Coordinates of k are in the reciprocal axes of the conventional cell.", "The remaining notes are on the crystal's structure and ground state.", "The gap in r²SCAN is typically 20 to 30% too narrow, by our tests."], "caution": "Some of these results are doubtful; see the notes after them.", "structure": {"cell": {"a": 10.616}, "sites": [["Mo", "16e", 0.0945, 0.0945, 0.0945], ["Se", "16e", 0.8678, 0.8678, 0.8678], ["I", "16e", 0.3724, 0.3724, 0.3724]], "relaxed_in": "r²SCAN", "starting_structure": "a calculated one from the Open Quantum Materials Database"}, "values": {"electron_mass_mₑ": 0.79, "electron_density_of_states_mass_mₑ": 1.6, "effective_density_of_conduction_states_at_300_K_per_cm3": 5.2e+19, "conduction_bottom_at": "X", "distance_to_the_next_conduction_band_eV": 0.52, "hole_mass_mₑ": 13, "hole_density_of_states_mass_mₑ": 18, "effective_density_of_valence_states_at_300_K_per_cm3": 2e+21, "valence_top_at": "Γ", "distance_to_the_next_valence_band_eV": 0.0}, "ground_state": {"method": "r²SCAN", "program": "dft", "energy_above_hull_meV_per_atom": 19, "magnetic_order": "none"}, "notes_on_the_results": {"notes": ["Three bands meet at the valence top, to within 5 meV.", "With spin–orbit coupling the valence top is at a point near k = (0.21, 0.04, 0.04), so the holes' masses may differ from these."]}, "run_times": {"this_property": ["r²SCAN single point with band energies (12 atoms, 3×3×3 k-mesh, bands at 16 k-points): 12 s on 4 vCPUs (Intel Xeon).", "r²SCAN single point with band energies, 4 runs (12 atoms, 3×3×3 k-mesh): from 15 s (bands at 79 k-points) to 57 s (bands at 320 k-points) on 16 vCPUs (Intel Xeon), summing to 2.5 min.", "BoltzTraP2, band interpolation and Boltzmann transport (12 atoms, 4 bands, 149 irreducible k-points): 3 s on 4 vCPUs (AMD EPYC).", "Together these used 41 vCPU-minutes."]}}